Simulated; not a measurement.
{"formula": "In2AlSb3", "space_group": "I-4m2", "property": "surface energy and band edges", "of": {"face": "(1 0 1)", "terminations": ["Sb, with Al at 0.33 Å beneath it as cut", "In, with Sb at 0.38 Å and In at 1.44 Å beneath it as cut"]}, "method": {"name": "r²SCAN+rVV10 on a slab", "program": "dft"}, "notes": ["The cut breaks 4.5 In–Sb (2.80 to 2.81 Å) and 2.2 Al–Sb (2.69 Å) bonds per nm², for the two new faces together.", "The slab's two sides differ, so its energy and stress are their means, and any pair of numbers is in the order of the terminations.", "The slab is bare and stoichiometric. A learned potential (PET-OMat) chose its cut.", "The values leave out spin–orbit coupling.", "The remaining notes are on the crystal's structure and ground state.", "Without spin–orbit coupling, a narrow gap in r²SCAN+rVV10 of a compound of Sb, Te, Hg or Tl can be too wide as well as too narrow.", "With spin–orbit coupling a gap in r²SCAN+rVV10 is usually too narrow, so it needn't be nearer the real one than the gap without."], "caution": "Some of these results are doubtful; see the notes after them.", "values": {"mean_surface_energy_J_per_m2": null, "ionisation_energy_eV": null, "electron_affinity_eV": null}, "structure": {"cell": {"a": 4.519, "c": 19.214}, "sites": [["In", "4e", 0, 0, 0.3365], ["Al", "2a", 0, 0, 0], ["Sb", "2c", 0, 0.5, 0.25], ["Sb", "4f", 0, 0.5, 0.5762]], "relaxed_in": "r²SCAN+rVV10", "starting_structure": "a calculated one, made by putting other elements into a structure from the Materials Project or the Crystallography Open Database and relaxing it with the learned potential PET-OMat", "slab": {"atoms": 36, "thickness_A": 26.4, "surface_cell": {"a": 4.52, "b": 10.12, "gamma": 102.9}}}, "ground_state": {"method": "r²SCAN+rVV10", "program": "dft", "energy_above_hull_meV_per_atom": 8, "magnetic_order": "none"}, "notes_on_the_results": {"notes": ["As cut, the slab has an electric field inside, from a polar cut or from charge that passes between its sides, and it wasn't relaxed. Another termination of this face needn't have one. Such a field tilts a slab's levels, and makes its energy depend on its thickness. So its figures are unreliable, and none is given as a value."], "on_the_method": {"known_error": "None applies, since it gives no value."}}, "run_times": {"this_property": ["The learned potential PET-OMat, first guess at the structure, which DFT may not use (6 atoms): 8 s on 4 vCPUs (Intel Xeon).", "The learned potential PET-OMat, screening and relaxations of candidate slabs, 4 runs (at most 128 atoms): from 35 s (1 face) to 4.5 min (13 faces) on 16 vCPUs, summing to 7.2 min.", "r²SCAN+rVV10 relaxation in a fixed cell, 6 runs (cell with vacuum): from 22 s (24 atoms, 16 k-points, 5 steps) to 91 s (48 atoms, 10 k-points, 5 steps) on 16 vCPUs (AMD EPYC), summing to 5.0 min.", "r²SCAN+rVV10 single point, 14 runs: from 19 s (30 atoms, 6 k-points, cell with vacuum) to 3.4 min (36 atoms, 72 k-points, cell with vacuum) on 16 vCPUs (AMD EPYC), summing to 15 min.", "r²SCAN+rVV10 single point, 7 runs: from 15 s (6 atoms, 225 k-points) to 2.0 min (6 atoms, 1,080 k-points) on 4 vCPUs (AMD EPYC), summing to 4.6 min.", "r²SCAN+rVV10 single point with band energies, 3 runs (cell with vacuum): from 69 s (36 atoms, 25 k-points, bands at 20 k-points) to 2.2 min (48 atoms, 14 k-points, bands at 13 k-points) on 16 vCPUs (AMD EPYC), summing to 4.9 min.", "r²SCAN+rVV10 single point with band energies, 2 runs (6 atoms, bands at 1 k-point): 9 s (72 k-points) and 9 s (147 k-points) on 4 vCPUs (AMD EPYC).", "HSE06 single point (6 atoms, 72 k-points): 11 s on 16 vCPUs (AMD EPYC).", "HSE06 single point, 3 runs (cell with vacuum): from 9.5 min (24 atoms, 9 k-points) to 27 min (30 atoms, 6 k-points) on 16 vCPUs (AMD EPYC), summing to 50 min.", "Together these used 22 vCPU-hours.", "These runs were for 5 cuts of its faces together."]}}